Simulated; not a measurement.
{"formula": "AcFePtO6", "space_group": "P312", "property": "magnetic ground state among collinear orders", "method": {"name": "r²SCAN+U (U = 2.5 eV on Fe)", "program": "dft", "known_error": "On oxides and halides with a U in our tests, it told rightly whether a magnet has a net moment or is an antiferromagnet in 158 of 184, missed measured ordered moments by 0.3 μB on average, and gave an order to 10 of 11 that really have none."}, "notes": ["The moments are spins alone, and a site's is that within a sphere whose radius is about 0.4 of its atom's shortest bond.", "The values with spin–orbit coupling rest on a further run, with no atom moved and the spins started along c. All the others leave it out.", "In our tests on oxides, the gap in r²SCAN with a U missed measured ones by 0.5 eV on average, and was about as often too wide as too narrow.", "With spin–orbit coupling a gap in r²SCAN+U is usually too narrow, so it needn't be nearer the real one than the gap without."], "caution": "Some of these results are doubtful; see the notes after them.", "values": {"magnetic_order": "antiferromagnetic", "kind_of_order_is_decided_in_this_method": true, "net_moment_μB_per_formula_unit": 0.0, "site_moments_μB": {"Fe": [2.83, -2.83], "Pt": [0.06, -0.06]}, "with_spin_orbit": {"sizes_of_spin_moments_μB": {"Fe": 2.84}}, "without_it_on_the_same_k_points": {"sizes_of_spin_moments_μB": {"Fe": 2.83}}, "list_of_orders": [{"order": "the ground state's order (spins opposed in none of the Fe–Fe pairs at 5.14 Å and all at 5.34 Å)", "energy_meV_per_magnetic_atom": -1.2}, {"order": "parallel spins", "energy_meV_per_magnetic_atom": 0}, {"order": "spins opposed in 2/3 of the Fe–Fe pairs at 5.14 Å and half at 5.34 Å", "energy_meV_per_magnetic_atom": 3.7}, {"order": "spins opposed in 2/3 of the Fe–Fe pairs at 5.14 Å and all at 5.34 Å", "energy_meV_per_magnetic_atom": 4.4}]}, "structure": {"cell": {"a": 5.136, "c": 5.34}, "sites": [["Fe", "1a", 0, 0, 0], ["Pt", "1c", "1/3", "2/3", 0], ["Ac", "1f", "2/3", "1/3", 0.5], ["O", "6l", 0.0301, 0.3163, 0.1981]], "relaxed_in": "r²SCAN+U (U = 2.5 eV on Fe)", "starting_structure": "a calculated one from the Alexandria database"}, "ground_state": {"method": "r²SCAN+U", "program": "dft", "energy_above_hull_meV_per_atom": 108}, "notes_on_the_results": {"notes": ["By their coarse meshes of k-points, the list's energies can be several meV off.", "Spins are parallel out to 5.14 Å, and opposed in all of the Fe–Fe pairs at 5.34 Å and in all at 7.41 Å. The spins form alternating (001) layers, 5.3 Å apart.", "This is the lowest state found from 11 collinear starts. The list's distances and energies, per Fe, are from rougher runs with fewer k-points, on the structure relaxed from parallel spins. With the full k-points, and relaxed only where that promised a gain, this state lies 1.2 meV per Fe below parallel spins. Relaxing this order promised next to no gain, so its structure is the one to which the parallel start relaxed. The list leaves out further states, from +4.9 up."]}}